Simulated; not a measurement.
{"formula": "TiNi2Cu2", "space_group": "Immm", "property": "Bader charges", "method": {"name": "r²SCAN, with Bader's analysis of the density", "program": "our DFT code", "known_error": "In our tests on over 100 crystals, our DFT code's and VASP's mean charges of an element differed by 0.01 e in the median, and by about 0.3 e at most, in perchlorates, where our DFT code's match a calculation with all the electrons."}, "notes": ["A Bader charge is not an oxidation state: in a salt it's usually smaller, and in an alloy it also counts how the atoms share the space.", "Our own script averages the atoms' charges, and gives any maximum of the density on a bond between two like atoms of a non-metal or metalloid to those atoms.", "Electrons between the atoms, as in an electride, count as an atom's unless the density has a maximum there."], "structure": {"cell": {"a": 2.91, "b": 3.082, "c": 13.297}, "sites": [["Ti", "2a", 0, 0, 0], ["Ni", "4i", 0, 0, 0.3995], ["Cu", "4i", 0, 0, 0.2035]], "relaxed_in": "r²SCAN", "starting_structure": "a calculated one from the Alexandria database"}, "values": {"mean_charges_e": {"Ti": 1.4, "Ni": -0.63, "Cu": -0.07}, "mean_basin_volumes_Å3": {"Ti": 9.2, "Ni": 13.4, "Cu": 11.8}}, "ground_state": {"method": "r²SCAN", "program": "our DFT code", "energy_above_hull_meV_per_atom": 82, "magnetic_order": "none"}, "run_times": {"this_property": ["Our DFT code, r²SCAN single point with Bader charges (5 atoms, 1,600 k-points): 28 s on 4 vCPUs (AMD EPYC)."]}}